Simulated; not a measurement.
{"material": "amorphous SiO₂/largely crystalline HfO₂ with an oxide layer of 50% Hg and 50% Yb", "family": "dipole layers between amorphous silica and largely crystalline hafnia", "design": {"dopant": "Yb", "codopant": "Hg", "share": 50}, "added_cations_1e14_per_cm2": {"Hg": 3.63, "Yb": 3.63}, "method": "Learned potentials made this structure. NEP89 quenched the two films, and PET-MAD relaxed them, and then, with every mass set to 25 u, melted the middle of the stack at 5000 K, held it at 3200 K for 4.5 ps, cooled it to 1400 K in 9 ps and then to 100 K, and relaxed it. r²SCAN in VASP at 420 eV (PAW, Γ point, dipole correction) then relaxed it for up to 12 steps, towards 0.12 eV/Å. Atoms tagged 0 stayed where the potentials put them, and those tagged 2 moved as one body. A threshold shift is the vacuum step of a blank, which is the same stack with a layer of HfO₂, less this stack's. The learned potential is poor for open 4f shells, so it melted Lu in place of Yb, and only the DFT relaxation tells the two apart. There Yb is trivalent, with its 4f electrons held in the core, so their levels are left out of the gap. Our DFT code has no PAW file of Eu, Gd or Yb with 4f in the core, so VASP calculated these cells. The undoped ones are our DFT code's.", "check_against_measurements": "This method missed its check: for six elements, differences between mean shifts were 0.32 V off, where 0.25 was allowed and predicting no change gives 0.44. That supports a large change's direction, and not its size. The other quantities are unchecked. No measured shift was compared for Hg. No measured shift was compared for Yb.", "limits": "There is no silicon channel, gate metal or fixed charge, and the layer was put at the interface by hand. The potentials have no explicit long-range electrostatics. PET-MAD's energies favour large dipoles more than r²SCAN's do, so it probably exaggerates differences between layers. The slab's free faces can set its gap. The melt's height is fixed by an assumed volume for each oxide, which the added thickness mostly repeats.", "note": "This is one small glass. Its step scatters from glass to glass by 0.6 to 1.2 V, depending on the layer, so only the mean of many is a prediction. A state's shares are of its weight inside VASP's PAW spheres, and another division would give other shares.", "zero_of_the_shifts": "The blank only adds HfO₂ to HfO₂, which should shift nothing, yet its vacuum step lies 0.26 ± 0.05 V from that of the stack with no layer, for an unknown cause. So the zero of these shifts is unsure by about that much, and those from the blank were mostly more negative than the measured ones.", "left_out_of_the_mean_because": "the gap was under 0.2 eV", "r2SCAN": {"vacuum_step_hafnia_less_silica_eV": -0.502, "slab_gap_eV": 0.024, "highest_filled_state_shares": {"O": 0.91, "Si": 0.0, "Hf": 0.05, "Hg": 0.01, "Yb": 0.03}, "lowest_empty_state_shares": {"O": 0.61, "Si": 0.01, "Hf": 0.02, "Hg": 0.34, "Yb": 0.02}, "threshold_shift_V": -1.142, "largest_force_left_eV_per_angstrom": 0.756, "dopants": {"Hg": {"effective_coordination_number": 2.71, "oxygen_bond_angstrom": 2.203, "share_of_its_oxygens_on_Si": 0.44, "share_of_its_oxygens_on_Hf": 0.56}, "Yb": {"effective_coordination_number": 5.48, "oxygen_bond_angstrom": 2.206, "share_of_its_oxygens_on_Si": 0.06, "share_of_its_oxygens_on_Hf": 0.88}}, "Si_O_Si_bridges": 45, "oxygens_on_one_Si": 6, "O_O_bonds": 0}, "structure_from_the_learned_potentials": {"cell_angstrom": [10.5, 10.5, 29.0], "elements": "O Si Si O O Si Si O O Si O O Si O O O O O Si O O O O O O O O O Si O O Si O O O Si Si O O O Si O O O Si O O Si O O Si Si Si O Si O O O O Si O O Si Si Si O Si Si O O O O O O Hf O Hf Hf O O O O Hf Hf O Hf O O O O O O Hf Hf O O Hf Hf O O Hf O O Hf Hf O O O O Hf Hf O O Hf O O Hf O O O O O Hf O O Hf O Hf O Hf O O O O Hf O O O Hf O O O O Hf O O Hg Yb O O O Hg Yb O O Hg Yb Hg Yb O O O", "tags": "011101000001011010001111010101010000000011110111101000111001010111011001112211222121221112221211221122122221111211211122121212111222221211221121111111111111111111", "positions_angstrom": [[0.079, 10.281, 7.609], [9.961, 2.451, 10.287], [7.066, 5.858, 11.202], [0.62, 3.427, 9.658], [1.404, 2.57, 7.405], [6.929, 3.301, 9.214], [5.028, 10.358, 6.973], [2.867, 2.865, 5.295], [10.083, 4.404, 7.629], [9.795, 4.608, 6.017], [2.537, 8.238, 8.377], [8.412, 2.817, 9.846], [1.362, 2.436, 5.784], [9.088, 9.048, 11.72], [4.379, 0.444, 10.837], [9.0, 10.304, 5.45], [0.377, 7.101, 12.157], [5.268, 10.115, 8.552], [1.043, 3.939, 8.205], [8.203, 4.44, 5.666], [8.64, 9.201, 9.15], [5.526, 6.203, 11.626], [1.661, 3.128, 13.819], [0.695, 8.834, 10.148], [4.459, 1.349, 6.67], [6.741, 4.896, 18.23], [0.972, 0.906, 5.393], [4.558, 8.252, 10.249], [0.024, 10.211, 5.972], [1.492, 4.69, 11.849], [4.045, 9.175, 6.44], [4.575, 2.047, 11.097], [6.815, 3.069, 7.449], [0.403, 8.743, 5.45], [2.076, 5.134, 7.81], [9.358, 0.05, 8.661], [3.682, 5.298, 8.032], [0.218, 3.483, 5.257], [10.279, 6.094, 5.568], [7.656, 1.917, 5.33], [4.284, 6.738, 10.759], [1.026, 9.443, 12.797], [7.837, 5.612, 12.613], [3.0, 2.571, 11.438], [0.621, 7.326, 6.19], [4.002, 5.607, 9.595], [5.491, 2.434, 12.353], [5.191, 9.741, 10.123], [6.668, 9.651, 10.795], [2.228, 7.192, 5.98], [0.858, 4.051, 14.991], [4.264, 2.882, 6.141], [7.805, 0.562, 6.195], [8.265, 0.832, 7.74], [0.175, 8.688, 11.698], [5.557, 2.563, 9.806], [6.948, 4.787, 9.937], [6.435, 10.212, 6.191], [4.238, 3.925, 7.398], [1.516, 6.203, 11.444], [4.31, 6.599, 7.279], [1.222, 6.355, 9.858], [3.308, 7.849, 6.989], [1.62, 3.126, 12.19], [1.139, 7.749, 9.035], [10.008, 0.9, 9.85], [7.058, 3.302, 5.878], [7.99, 8.753, 10.564], [2.99, 6.819, 11.728], [5.545, 3.432, 5.262], [0.199, 7.421, 7.775], [0.146, 2.445, 11.789], [9.723, 7.287, 20.088], [7.219, 2.13, 18.35], [4.213, 3.763, 22.217], [0.331, 3.766, 23.692], [5.708, 8.969, 19.517], [2.96, 7.485, 17.464], [5.628, 5.518, 21.735], [3.099, 5.513, 21.929], [2.773, 0.262, 23.74], [4.427, 7.33, 20.156], [6.876, 2.012, 23.318], [0.311, 5.491, 19.564], [8.35, 5.514, 21.93], [6.877, 9.012, 23.318], [4.115, 5.654, 18.018], [1.981, 7.598, 15.725], [9.516, 5.615, 18.003], [8.022, 7.262, 23.742], [5.582, 3.766, 23.69], [5.626, 2.016, 21.732], [0.162, 1.293, 16.421], [1.628, 9.011, 23.319], [7.096, 9.192, 17.952], [9.702, 3.737, 20.131], [1.627, 5.512, 23.32], [4.214, 7.263, 22.219], [6.873, 7.195, 19.469], [4.666, 3.759, 15.951], [1.627, 2.012, 23.318], [0.332, 0.266, 23.691], [9.607, 9.023, 18.094], [9.464, 3.763, 22.218], [9.464, 7.265, 22.218], [0.331, 7.268, 23.694], [0.377, 2.017, 21.734], [1.775, 9.144, 17.926], [1.59, 0.338, 19.875], [8.318, 7.427, 18.059], [5.436, 5.634, 19.597], [3.1, 9.012, 21.93], [10.237, 3.022, 15.629], [8.636, 6.025, 14.506], [8.023, 0.262, 23.74], [9.744, 1.931, 18.175], [8.282, 0.303, 18.533], [9.456, 7.864, 14.601], [2.772, 7.26, 23.742], [3.099, 2.015, 21.929], [4.734, 3.754, 20.094], [8.349, 9.014, 21.93], [0.744, 8.616, 14.64], [2.773, 3.762, 23.743], [1.724, 1.792, 17.611], [9.463, 0.264, 22.217], [4.403, 0.218, 20.104], [5.642, 1.908, 19.57], [6.84, 0.192, 19.937], [4.212, 0.264, 22.217], [5.581, 0.267, 23.69], [0.378, 5.518, 21.735], [8.349, 2.014, 21.928], [5.581, 7.266, 23.693], [0.539, 8.983, 19.511], [0.378, 9.016, 21.734], [9.611, 0.184, 20.097], [5.618, 10.362, 14.069], [6.878, 5.512, 23.319], [5.628, 9.016, 21.735], [1.634, 6.917, 19.01], [4.377, 1.922, 18.073], [8.023, 3.762, 23.742], [0.617, 2.138, 19.615], [1.648, 3.885, 19.287], [7.624, 6.916, 16.234], [4.965, 2.968, 14.193], [3.092, 0.233, 18.39], [0.94, 10.384, 15.372], [7.727, 4.484, 15.544], [10.43, 5.226, 14.381], [7.262, 0.248, 15.122], [5.847, 5.474, 16.386], [4.543, 7.095, 15.965], [1.877, 4.478, 16.121], [5.051, 8.715, 15.008], [8.435, 3.762, 17.501], [8.174, 2.481, 13.328], [3.135, 3.659, 17.593], [7.677, 7.182, 10.472], [4.332, 8.95, 18.002], [8.728, 0.591, 16.41]]}, "structure_after_r2SCAN": {"cell_angstrom": [10.5, 10.5, 29.0], "elements": "O Si Si O O Si Si O O Si O O Si O O O O O Si O O O O O O O O O Si O O Si O O O Si Si O O O Si O O O Si O O Si O O Si Si Si O Si O O O O Si O O Si Si Si O Si Si O O O O O O Hf O Hf Hf O O O O Hf Hf O Hf O O O O O O Hf Hf O O Hf Hf O O Hf O O Hf Hf O O O O Hf Hf O O Hf O O Hf O O O O O Hf O O Hf O Hf O Hf O O O O Hf O O O Hf O O O O Hf O O Hg Yb O O O Hg Yb O O Hg Yb Hg Yb O O O", "tags": "011101000001011010001111010101010000000011110111101000111001010111011001112211222121221112221211221122122221111211211122121212111222221211221121111111111111111111", "positions_angstrom": [[0.079, 10.281, 7.609], [9.946, 2.436, 10.289], [7.098, 5.813, 11.134], [0.602, 3.403, 9.652], [1.404, 2.57, 7.405], [6.924, 3.265, 9.179], [5.028, 10.358, 6.973], [2.867, 2.865, 5.295], [10.083, 4.404, 7.629], [9.795, 4.608, 6.017], [2.537, 8.238, 8.377], [8.387, 2.782, 9.879], [1.362, 2.436, 5.784], [9.084, 9.026, 11.694], [4.349, 0.398, 10.82], [9.0, 10.304, 5.45], [0.377, 7.061, 12.107], [5.268, 10.115, 8.552], [1.043, 3.939, 8.205], [8.203, 4.44, 5.666], [8.622, 9.201, 9.127], [5.568, 6.153, 11.616], [1.798, 3.064, 13.741], [0.668, 8.825, 10.109], [4.459, 1.349, 6.67], [6.807, 4.728, 18.161], [0.972, 0.906, 5.393], [4.566, 8.212, 10.248], [0.024, 10.211, 5.972], [1.501, 4.648, 11.798], [4.045, 9.175, 6.44], [4.594, 1.997, 11.034], [6.815, 3.069, 7.449], [0.403, 8.743, 5.45], [2.076, 5.134, 7.81], [9.358, 0.05, 8.661], [3.682, 5.298, 8.032], [0.218, 3.483, 5.257], [10.279, 6.094, 5.568], [7.656, 1.917, 5.33], [4.309, 6.699, 10.766], [1.09, 9.401, 12.706], [7.942, 5.502, 12.501], [3.036, 2.552, 11.369], [0.621, 7.326, 6.19], [4.012, 5.581, 9.597], [5.586, 2.352, 12.259], [5.182, 9.706, 10.11], [6.659, 9.632, 10.794], [2.228, 7.192, 5.98], [0.975, 3.912, 14.937], [4.264, 2.882, 6.141], [7.805, 0.562, 6.195], [8.265, 0.832, 7.74], [0.172, 8.657, 11.657], [5.548, 2.522, 9.744], [6.946, 4.765, 9.864], [6.435, 10.212, 6.191], [4.238, 3.925, 7.398], [1.536, 6.167, 11.415], [4.31, 6.599, 7.279], [1.248, 6.341, 9.836], [3.308, 7.849, 6.989], [1.654, 3.086, 12.124], [1.145, 7.738, 9.022], [10.006, 0.888, 9.859], [7.058, 3.302, 5.878], [7.982, 8.738, 10.537], [3.011, 6.769, 11.737], [5.545, 3.432, 5.262], [0.199, 7.421, 7.775], [0.125, 2.436, 11.802], [9.865, 7.105, 20.067], [7.34, 1.982, 18.418], [4.375, 3.574, 22.227], [0.494, 3.576, 23.702], [5.827, 8.765, 19.543], [3.063, 7.327, 17.419], [5.791, 5.328, 21.744], [3.261, 5.323, 21.939], [2.935, 0.072, 23.75], [4.565, 7.135, 20.154], [7.039, 1.822, 23.328], [0.487, 5.282, 19.602], [8.512, 5.324, 21.94], [7.04, 8.822, 23.328], [4.221, 5.503, 17.954], [2.111, 7.568, 15.659], [9.63, 5.376, 18.082], [8.184, 7.072, 23.751], [5.744, 3.576, 23.699], [5.788, 1.826, 21.742], [0.248, 1.173, 16.386], [1.79, 8.821, 23.329], [7.233, 8.976, 17.974], [9.868, 3.542, 20.145], [1.79, 5.322, 23.33], [4.377, 7.074, 22.229], [7.011, 6.987, 19.513], [4.704, 3.627, 15.869], [1.79, 1.823, 23.328], [0.494, 0.076, 23.701], [9.724, 8.853, 18.121], [9.627, 3.573, 22.228], [9.626, 7.075, 22.228], [0.493, 7.078, 23.704], [0.539, 1.827, 21.744], [1.878, 8.967, 17.918], [1.733, 0.17, 19.863], [8.506, 7.202, 18.194], [5.527, 5.438, 19.589], [3.262, 8.822, 21.94], [10.324, 2.844, 15.472], [8.814, 5.943, 14.375], [8.185, 0.072, 23.75], [9.859, 1.787, 18.154], [8.393, 0.132, 18.538], [9.559, 7.79, 14.474], [2.935, 7.07, 23.752], [3.261, 1.825, 21.938], [4.857, 3.58, 20.098], [8.512, 8.824, 21.939], [0.858, 8.523, 14.528], [2.936, 3.572, 23.753], [1.827, 1.618, 17.552], [9.626, 0.074, 22.226], [4.537, 0.021, 20.096], [5.745, 1.724, 19.61], [6.977, 0.001, 19.934], [4.375, 0.074, 22.227], [5.743, 0.078, 23.7], [0.541, 5.328, 21.745], [8.512, 1.824, 21.938], [5.743, 7.077, 23.703], [0.665, 8.822, 19.532], [0.54, 8.827, 21.744], [9.756, 0.03, 20.083], [5.54, 10.473, 14.114], [7.04, 5.322, 23.329], [5.79, 8.826, 21.745], [1.765, 6.716, 18.964], [4.476, 1.777, 18.106], [8.186, 3.572, 23.752], [0.733, 1.952, 19.633], [1.796, 3.683, 19.301], [7.891, 6.605, 16.239], [4.953, 2.846, 14.086], [3.215, 0.066, 18.367], [0.936, 10.297, 15.241], [7.855, 4.29, 15.345], [10.578, 5.12, 14.321], [7.276, 0.289, 15.077], [5.889, 5.332, 16.307], [4.67, 7.004, 15.885], [1.932, 4.313, 16.128], [5.07, 8.709, 14.961], [8.507, 3.58, 17.521], [8.239, 2.63, 13.429], [3.225, 3.471, 17.59], [7.677, 7.165, 10.435], [4.438, 8.74, 18.013], [8.778, 0.491, 16.384]]}, "run_times": ["melt and quench of 2 cells with the learned potential PET-MAD, 64 runs (162 atoms): 2,066 to 5,110 s each on 4 vCPUs (AMD EPYC, Intel Xeon).", "r²SCAN relaxation in VASP, 114 runs (162 atoms): 1,235 to 19,064 s each on 16 vCPUs (AMD EPYC, Intel Xeon).", "HSE06 single point in VASP, 3 runs (162 atoms): 1,603 to 1,974 s each on 16 vCPUs (AMD EPYC)."]}